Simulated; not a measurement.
{"formula": "MnRh2Zn", "space_group": "P4/mmm", "property": "magnetocrystalline anisotropy and orbital moments", "method": {"name": "r²SCAN with spin–orbit coupling, in the projected form, by second variation, summed by tetrahedra", "program": "dft", "known_error": "On 20 ferromagnetic metals in our tests, given their measured structures and orders, it had the measured easy direction for 16 and the anisotropy constant within a factor of two for 10, but another order can reverse its sign. r²SCAN has no unique form for spins that can tilt. On 60 random magnets with small cells, in the DFT code but with smearing, older PAW data and coarser k-meshes, the spin–orbit part in its multicollinear form, which we trust less, differed from the projected form's by a median of 21%, and had the other sign for 6. In the projected form, second variation came within 10% of self-consistent runs for 56 of the 58 of those that had both."}, "notes": ["In the calculated order, spins are opposed in half of the Mn–Mn pairs at 3.01 Å and in half at 4.25 Å. The real crystal's pattern can be another.", "The anisotropy is for 0 K, and includes the dipolar energy. We haven't tested the orbital moments against measurements.", "The remaining notes are on the crystal's structure and ground state.", "r²SCAN can give a metal moments that are too large, or that the real one lacks, and can choose the wrong order."], "structure": {"cell": {"a": 3.008, "c": 5.988}, "sites": [["Mn", "1a", 0, 0, 0], ["Rh", "2h", 0.5, 0.5, 0.2521], ["Zn", "1b", 0, 0, 0.5]], "relaxed_in": "r²SCAN", "starting_structure": "a calculated one from the Open Quantum Materials Database"}, "values": {"anisotropy_constant_MJ_per_m3": 0.1, "anisotropy_energy_meV_per_magnetic_atom": 0.034, "easy_axis": "[1 −1 0]", "hard_axis": "[110]", "direction_is_clear_of_the_k_point_error": true, "orbital_moments_μB": {"spins along [1 −1 0]": {"Mn": 0.02, "Rh": -0.001}, "spins along c": {"Mn": 0.024, "Rh": 0.005}}}, "ground_state": {"method": "r²SCAN", "program": "dft", "energy_above_hull_meV_per_atom": 6, "magnetic_order": "antiferromagnetic"}, "notes_on_the_results": {"notes": ["Spin–orbit coupling is added to the collinear state by second variation. In r²SCAN the spin moments within atomic spheres are Mn ±3.77, Rh ±0.15 μB.", "The easiest direction is [1 −1 0]. Spins along c cost 0.034 meV per magnetic atom more, and along [110], the hardest, 0.840. The barrier between the first two is K = 0.101 MJ/m³, to within about 0.037 from the k-points and how they are summed. The order has less symmetry than the crystal, and this is for the domain whose spins are reversed by the shortest step along [1 −1 0] and kept by that along [110].", "In meV per magnetic atom, the energy along c less that along [1 −1 0] is made of +0.044 from spin–orbit coupling in second variation with smearing, +0.024 from removing the smearing and −0.034 from the dipolar fields between the atoms (without a sample's shape). Half the change in each element's spin–orbit energy is Mn −0.011, Rh +0.061, Zn −0.007. That splits what two elements cause together equally between them, and would add up to the first part if second order were exact. The shares leave out what removing the smearing adds, so they are at best a rough guide to which element causes the anisotropy.", "Orbital moments are means over a site's atoms, projected on orthogonalised (Löwdin) atomic orbitals, in second variation, and positive where parallel to the atom's spin.", "The dipolar part is summed over the spin density of the run without spin–orbit coupling. It leaves out each atom's field on itself, taking an atom to be all the points that lie nearest to it.", "In its projected form, r²SCAN sees the spin density only along the direction that is being tested, so a tilt of the spins away from that direction has no exchange field.", "The finest k-mesh has 6,075 points. The directions' energies are summed on it by tetrahedra, which have no smearing but converge more slowly with the k-mesh. The density, the spin and orbital moments and the elements' shares have a Gaussian smearing of 0.1 eV. The PAW data and the cutoff, of 528 eV, are the defaults of the DFT code.", "The remaining notes are on the crystal's structure and ground state.", "The crystal lies 6 meV per atom above another structure of this formula, one from the Materials Project in space group Fm-3m."]}, "run_times": {"this_property": ["r²SCAN single point (16 atoms, 225 k-points, spin-polarised): 40 s on 8 vCPUs (Intel Xeon).", "NumPy and SciPy, dipolar sum over the spin density: 9 s on 8 vCPUs (Intel Xeon).", "r²SCAN single point with force-theorem magnetic anisotropy, continued from the converged state, 2 runs (16 atoms, 225 k-points, spin-polarised): 13 min (1,800-point k-mesh for the non-self-consistent bands) and 25 min (6,075-point k-mesh for the non-self-consistent bands) on 8 vCPUs (Intel Xeon).", "Together these used 5.2 vCPU-hours."]}}